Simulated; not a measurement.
{"formula": "Pt8ZnAl2", "space_group": "C2/m", "property": "optical response and colour of a metal", "method": {"name": "r²SCAN", "program": "dft", "known_error": "In our tests on 21 metals, its reflectance near 633 nm missed the measured one by 4 percentage points in the median, but by 19 to 28 in copper, TiN and AuAl₂, and in an earlier test by 38 in VN."}, "notes": ["The spectrum is that of independent particles, without local fields or spin–orbit coupling. The free electrons' damping isn't calculated, but taken as 0.1 eV. The transitions between bands are smeared by 0.1 eV, and their lifetimes, which would smooth peaks and dips, are left out.", "A reflectance is a flat surface's at normal incidence, and the colour is that of its mirror reflection in daylight. They and ε are means over polarisations. The film is free-standing and has that mean ε, and the sunlight is AM1.5G. The sphere is far smaller than the wavelength, and a value for a range is a mean over photon energy.", "The lowest plasmon is taken as the first energy at which ε₁ rises through zero with an ε₂ under 2, or under 5 if that zero is sharp."], "structure": {"cell": {"a": 13.734, "b": 3.999, "c": 6.225, "beta": 107.13}, "sites": [["Pt", "4i", 0.1007, 0, 0.4684], ["Pt", "4i", 0.1762, 0, 0.934], ["Pt", "4i", 0.3492, 0, 0.7811], ["Pt", "4i", 0.4551, 0, 0.2719], ["Zn", "2a", 0, 0, 0], ["Al", "4i", 0.2779, 0, 0.3462]], "relaxed_in": "r²SCAN", "starting_structure": "a calculated one from the Alexandria database"}, "values": {"unscreened_plasma_energy_of_free_electrons_eV": 3.59, "least_unscreened_plasma_energy_over_polarisations_eV": 3.28, "polarisation_of_plasmon_and_onset": "in the direction in which the crystal conducts best", "lowest_plasmon_eV": null, "interband_onset_eV": null, "reflectance_percent": {"450 nm": 58, "550 nm": 62, "633 nm": 64, "650 nm": 64}, "permittivity_at_633_nm": {"ε1": -7.9, "ε2": 25}, "interband_ε2": {"0.5 eV": 85, "0.75 eV": 57, "1 eV": 44, "1.25 eV": 42, "1.5 eV": 35, "2 eV": 25, "3 eV": 13, "5 eV": 6.0}, "plasmonic_quality_−ε1/ε2_at_633_nm": 0.31, "colour_CIELAB": {"L*": 83, "a*": 0, "b*": 4, "C*": 4}, "sunlight_absorbed_by_an_opaque_piece_percent": 35, "daylight_through_a_10_nm_film_percent": 20, "width_of_hyperbolic_range_eV": 0.0, "absorption_of_a_small_sphere_in_water_um2_per_um3": {"400 to 700 nm": 15, "700 to 1350 nm": 3.9}, "mean_interband_ε2_from_800_to_2500_nm": 49}, "ground_state": {"method": "r²SCAN", "program": "dft", "energy_above_hull_meV_per_atom": 80, "magnetic_order": "none"}, "notes_on_the_results": {"notes": ["The free electrons' plasma energy is 3.59 eV (4.1 at 23° from c, 3.4 at 40° from a and 3.3 along b). The plasmon is given for light polarised in the direction in which the crystal conducts best. That polarisation's ε₁ first rises through zero at 5.05 eV, but with an ε₂ of 5.5 that is too damped to count as a plasmon. That polarisation has no plasmon up to 24 eV.", "For light polarised in the direction in which the crystal conducts best, the ε₂ of the transitions between bands is already over 1 at 0.3 eV, the lowest energy that is looked at, so no onset is given.", "At 633 nm, depending on the polarisation, the reflectance runs from 59 to 68%, a contrast of 8 points by the unrounded values.", "The absorption of a small sphere of it in water has no strong, clear peak between 0.5 and 5 eV, but rises to 66 μm² per μm³ by 5 eV. The sphere's plasmon needs ε₁ near −3.5 and a small ε₂.", "From 4.89 eV to 5.23 eV, ε₁ is negative for one polarisation and positive for another, and that is the widest of several such stretches. But to count as hyperbolic it has to be larger in size than ε₂ in both, and no such range is 0.05 eV wide. Within that stretch it comes nearest at 5.05 eV, where ε is −0.41 + 6.1i nearly perpendicular to the ab plane and 0.39 + 5.8i at 6° from a."]}, "run_times": {"this_property": ["r²SCAN single point with independent-particle optics (11 atoms, 432 k-points, 174 bands, k·p interpolation between the k-points): 69 s on 16 vCPUs (AMD EPYC)."]}}